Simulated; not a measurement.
{"formula": "ZrP2O7", "space_group": "Pa-3", "property": "Bader charges", "method": {"name": "r²SCAN, with Bader's analysis of the density", "program": "our DFT code", "known_error": "In our tests on over 100 crystals, our DFT code's and VASP's mean charges of an element differed by 0.01 e in the median, and by about 0.3 e at most, in perchlorates, where our DFT code's match a calculation with all the electrons."}, "notes": ["Sites are numbered by element in the order of the structure's list, and are given only where an element's atoms differ by 0.05 e or more.", "A Bader charge is not an oxidation state: in a salt it's usually smaller, and in an alloy it also counts how the atoms share the space.", "Our own script averages the atoms' charges, and gives any maximum of the density on a bond between two like atoms of a non-metal or metalloid to those atoms.", "The remaining notes are on the crystal's structure and ground state.", "A real form can lie above another if it is made at high pressure or temperature. DFT can also misrank two forms, as r²SCAN puts rutile above anatase, and hcp Co above bcc.", "The gap in r²SCAN is typically 20 to 30% too narrow, by our tests."], "structure": {"cell": {"a": 8.469}, "sites": [["Zr", "4a", 0, 0, 0], ["P", "8c", 0.3928, 0.3928, 0.3928], ["O", "4b", 0.5, 0.5, 0.5], ["O", "24d", 0.0572, 0.7241, 0.4217]], "relaxed_in": "r²SCAN", "starting_structure": "a calculated one from the Materials Project"}, "values": {"mean_charges_e": {"Zr": 2.86, "P": 3.94, "O": -1.53}, "charges_of_unlike_sites_e": {"O1": -1.63, "O2": -1.52}, "mean_basin_volumes_Å3": {"Zr": 10.0, "P": 2.7, "O": 17.7}}, "ground_state": {"method": "r²SCAN", "program": "our DFT code", "energy_above_hull_meV_per_atom": 18, "magnetic_order": "none"}, "notes_on_the_results": {"notes": ["The basins leave out 8% of the cell, where the density is under 0.001 electrons per bohr³.", "The remaining notes are on the crystal's structure and ground state.", "The crystal lies 18 meV per atom above another structure of this formula, one built by analogy with a form of HfP₂O₇, in space group P2_1/c."]}, "run_times": {"this_property": ["Our DFT code, r²SCAN single point with Bader charges (40 atoms, 5×5×5 k-mesh): 42 s on 16 vCPUs (Intel Xeon)."]}}